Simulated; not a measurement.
{"formula": "VWRh2", "space_group": "P4/mmm", "property": "Bader charges", "method": {"name": "r²SCAN, with Bader's analysis of the density", "program": "our DFT code", "known_error": "In our tests on over 100 crystals, our DFT code's and VASP's mean charges of an element differed by 0.01 e in the median, and by about 0.3 e at most, in perchlorates, where our DFT code's match a calculation with all the electrons."}, "notes": ["A Bader charge is not an oxidation state: in a salt it's usually smaller, and in an alloy it also counts how the atoms share the space.", "Our own script averages the atoms' charges, and gives any maximum of the density on a bond between two like atoms of a non-metal or metalloid to those atoms.", "Electrons between the atoms, as in an electride, count as an atom's unless the density has a maximum there.", "The values leave out spin–orbit coupling."], "structure": {"cell": {"a": 3.839, "c": 3.803}, "sites": [["V", "1a", 0, 0, 0], ["W", "1c", 0.5, 0.5, 0], ["Rh", "2e", 0, 0.5, 0.5]], "relaxed_in": "r²SCAN", "starting_structure": "a calculated one from the Alexandria database"}, "values": {"mean_charges_e": {"V": 1.09, "W": 0.56, "Rh": -0.82}, "mean_basin_volumes_Å3": {"V": 9.5, "W": 14.7, "Rh": 15.9}}, "ground_state": {"method": "r²SCAN", "program": "our DFT code", "energy_above_hull_meV_per_atom": 56, "magnetic_order": "none"}, "run_times": {"this_property": ["Our DFT code, r²SCAN single point with Bader charges (4 atoms, 3,456 k-points): 25 s on 4 vCPUs (AMD EPYC)."]}}